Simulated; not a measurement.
{"formula": "Ag3CoF7", "space_group": "P1", "property": "band gap", "method": {"name": "HSE06, without phonons or spin–orbit coupling", "program": "dft", "known_error": "In our tests on 44 magnetic insulators of 3d metals, HSE06 missed the measured gap, mostly an edge of absorption, by 0.7 eV on average, and was usually too wide."}, "notes": ["Those differ slightly, which adds to the error of any difference between the runs, and can by itself fail a check.", "The least direct gap is taken within one spin.", "HSE06's band edges were sought on its k-mesh, at points where the ground state's bands lie at or near their edges, and where its own levels pointed to a narrower gap. So a place that symmetry doesn't fix is usually taken from those bands, and is only rough.", "HSE06 can hold up moments and open a false gap in a compound that is really a metal, as many with one d electron or a mixed valence are.", "Coordinates of k are in the reciprocal axes of the conventional cell.", "The remaining notes are on the crystal's structure and ground state.", "r²SCAN+U can choose the wrong magnetic order, or give one to a crystal that really has none.", "With a U, an order of the d orbitals can distort a crystal far more than it really does."], "caution": "The crystal's structure or ground state is in some doubt; see the notes after the results.", "structure": {"cell": {"a": 5.335, "b": 7.275, "c": 7.763, "alpha": 89.96, "beta": 88.18, "gamma": 89.99}, "sites": [["Ag", "1a", 0, 0, 0], ["Ag", "1a", 0.0037, 0.4957, 0.0077], ["Ag", "1a", 0.0181, 0.4656, 0.4991], ["Ag", "1a", 0.0531, 0.0564, 0.4565], ["Ag", "1a", 0.4746, 0.2493, 0.2701], ["Ag", "1a", 0.5031, 0.753, 0.7446], ["Co", "1a", 0.4959, 0.7432, 0.2571], ["Co", "1a", 0.5186, 0.2465, 0.7549], ["F", "1a", 0.0817, 0.7442, 0.8808], ["F", "1a", 0.2103, 0.564, 0.2297], ["F", "1a", 0.2341, 0.0918, 0.7142], ["F", "1a", 0.2958, 0.9577, 0.1766], ["F", "1a", 0.3434, 0.4614, 0.675], ["F", "1a", 0.3454, 0.792, 0.4719], ["F", "1a", 0.4003, 0.2887, 0.9768], ["F", "1a", 0.599, 0.6906, 0.0336], ["F", "1a", 0.6552, 0.2024, 0.5338], ["F", "1a", 0.6816, 0.5369, 0.3423], ["F", "1a", 0.6984, 0.021, 0.8265], ["F", "1a", 0.7672, 0.9105, 0.2863], ["F", "1a", 0.8133, 0.4071, 0.7856], ["F", "1a", 0.9175, 0.2472, 0.138]], "relaxed_in": "r²SCAN+U (U = 2.3 eV on Co)", "starting_structure": "a calculated one from the Alexandria database"}, "values": {"band_gap_eV": 1.28, "gap_type": "indirect, but nearly direct", "valence_top_at": "near k = (0.17, 0.15, 0.1)", "conduction_bottom_at": "zone-boundary point k = (0, 0.5, 0)", "least_direct_gap_eV": 1.3, "least_direct_gap_at": "zone-boundary point k = (0, 0.5, 0)", "sizes_of_the_largest_moments_within_atomic_spheres_μB": {"Co": 3.15, "Ag": 0.61, "F": 0.14}}, "ground_state": {"method": "r²SCAN+U", "program": "dft", "energy_above_hull_meV_per_atom": 12, "band_gap_eV": 0.29, "magnetic_order": "ferrimagnetic", "kind_of_order_is_decided_in_this_method": false}, "notes_on_the_results": {"notes": ["Both edges belong to the spin of the positive moments.", "The remaining notes are on the crystal's structure and ground state.", "The crystal's relaxation began in space group R3m with 11 atoms in the primitive cell, and didn't keep that symmetry.", "The magnetic order is undecided, since the orders that were compared may have ended in different structures or states.", "Against the structure on which the magnetic orders were first compared, the lowest one's relaxation strains the crystal by up to 7.3% and shifts atoms by up to 1.05 Å.", "Its opposed moments are nearly equal and cancel, but no symmetry relates their sites, so its two spins' bands differ."]}, "run_times": {"this_property": ["HSE06 single point with band energies, 3 runs (22 atoms, 32 k-points, spin-polarised): from 5.2 min to 8.6 min (both of those: bands at 7 k-points) on 16 vCPUs (Intel Xeon), summing to 20 min.", "PBEsol+U single point (22 atoms, 8 k-points, spin-polarised): 22 s on 4 vCPUs (Intel Xeon).", "PBEsol+U single point (22 atoms, 8 k-points, spin-polarised): 34 s on 16 vCPUs (Intel Xeon).", "PBEsol+U search for the lowest filling of the orbitals (22 atoms, 8 k-points, spin-polarised, light settings): 3.2 min on 4 vCPUs (Intel Xeon).", "HSE06 single point with band energies (22 atoms, 32 k-points, bands at 7 k-points, spin-polarised): 36 min on 16 vCPUs (Intel Xeon).", "Together these used 15 vCPU-hours."]}}